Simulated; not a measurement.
{"formula": "MgCd3Te4", "space_group": "Amm2", "property": "point defect", "of": {"defect": "Cd on Mg's site"}, "method": {"name": "HSE06 supercell at one k-point, with the atoms held where r²SCAN+rVV10 left them after a search in PBEsol, and corrected for its size", "program": "VASP 6.6.1, with our DFT code for the band gap and the permittivities, and pydefect 0.10.1 for the correction", "known_error": "This sort of defect wasn't checked systematically, but donors' levels deeper than 0.1 eV were 0.3 eV from measured ones on average, and anion vacancies' 0.5 eV."}, "notes": ["Charges from +2 to −2 were calculated, in a supercell of 48 atoms whose images lie 12.2 Å apart. There, at one mean-value k-point, away from Γ, VASP relaxed 15 defect structures with PBEsol, and then, with r²SCAN+rVV10, the best at each charge that the defect held. A relaxation stops, often at its first step in the second functional, once it is predicted to gain under 4 meV more in the first or 8 meV in the second, and that gain is counted. One that runs out of steps may have up to 50 meV left. The size correction (after Kumagai and Oba) uses a static permittivity of 9.5.", "An electron that might trap itself beside it wasn't sought. Only the nearest neighbours are listed, so longer bonds may be left out.", "The remaining notes are on the crystal's structure and ground state.", "The gap in r²SCAN+rVV10 is typically 20 to 30% too narrow, by our tests.", "With spin–orbit coupling a gap in r²SCAN+rVV10 is usually too narrow, so it needn't be nearer the real one than the gap without."], "structure": {"cell": {"a": 4.596, "b": 9.184, "c": 12.992}, "sites": [["Mg", "2a", 0, 0, 0], ["Cd", "2a", 0, 0, 0.498], ["Cd", "4e", 0.5, 0.2488, 0.249], ["Te", "2b", 0.5, 0, 0.1212], ["Te", "2b", 0.5, 0, 0.6239], ["Te", "4d", 0, 0.247, 0.8752]], "relaxed_in": "r²SCAN+rVV10", "starting_structure": "a calculated one, made by putting other elements into a structure from the Materials Project or the Crystallography Open Database and relaxing it with the learned potential PET-OMat"}, "values": {"host_band_gap_eV": 1.92, "stable_charges": [0], "transition_levels": []}, "ground_state": {"method": "r²SCAN+rVV10", "program": "our DFT code", "energy_above_hull_meV_per_atom": 2, "magnetic_order": "none"}, "notes_on_the_results": {"notes": ["VASP then ran HSE06 on one of the defect's structures and on the perfect cell, with the atoms held. Those are the states that were stable in r²SCAN or might become so, and the hybrid hasn't tested any other charge. The valence-band top is the perfect cell's highest level, moved by r²SCAN's step from its k-point to the true top, and the gap of 1.9 eV is HSE06's by our DFT code. These values leave out spin–orbit coupling, which narrows the ground state's gap by 0.25 eV.", "The defect is neutral at every Fermi level, with no level found in the gap. No positive state was found to be stable in the gap. No negative state was found to be stable in the gap.", "Counting from the valence-band top, the study from r²SCAN+rVV10's energies, in the same gap, has no level in the gap.", "At a charge of 0, it has 4 Te at 2.81 Å, where Mg had 4 Te at 2.79 Å."]}, "run_times": {"this_property": ["Our DFT code, r²SCAN single point, 2 runs (8 atoms): 6 s (32 k-points) and 13 s (128 k-points) on 4 vCPUs (AMD EPYC).", "Our DFT code, r²SCAN single point with band energies, 3 runs (8 atoms): from 6 s (32 k-points, bands at 10 k-points) to 23 s (32 k-points, bands at 63 k-points) on 4 vCPUs, summing to 42 s.", "Our DFT code, HSE06 single point with band energies (8 atoms, 45 k-points, bands at 1 k-point): 48 s on 16 vCPUs (AMD EPYC).", "Our DFT code, r²SCAN DFPT Γ-point phonons, permittivity and Born charges with their ground state (8 atoms, 54 k-points, 250-point k-mesh for the density and further k-points of its own for the field's response): 3.9 min on 4 vCPUs (AMD EPYC 9R45).", "pydefect, finite-size charge corrections, 14 runs: 2 s each on 4 vCPUs, summing to 28 s.", "Its runs, timed or not, include those on the perfect crystal, and the semilocal search for the defect's structures."]}}